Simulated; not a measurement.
{"material": "amorphous Zn₇₉In₁₃Sn₈ oxide", "nominal_atomic_percent": {"In": 6.06, "O": 53.38, "Sn": 3.73, "Zn": 36.83}, "how_its_cells_were_made": "The learned potential PET-MAD-S 1.6 cooled 6 melts of about 100 atoms (starting temperature 2200 to 2600 K) at 48 to 170 K/ps, with its pressure corrected to DFT's, to 45% of their starting temperature, and then to 300 K in a few ps. VASP, in r²SCAN+rVV10 without spin, then relaxed each glass's atoms and volume at 0 K. Springs kept the hot anions from pairing. So fast a quench leaves more disorder than a real glass has, and the composition may really crystallise or unmix.", "cell": "Number 4 of 6. One cell's values scatter about the glass's.", "atoms_in_the_cell": {"In": 6, "O": 53, "Sn": 4, "Zn": 36}, "structure": {"method": "A learned potential's quench, last relaxed in r²SCAN+rVV10 by our DFT code.", "cubic_cell_side_angstrom": 10.785, "positions_angstrom": {"In": [[6.76, 4.14, 6.48], [7.61, 4.48, 3.18], [4.47, 10.17, 4.79], [1.68, 6.49, 6.49], [2.63, 1.1, 8.72], [2.09, 6.37, 1.4]], "O": [[3.79, 5.97, 2.66], [3.82, 0.51, 1.63], [10.51, 9.17, 4.44], [7.89, 0.17, 6.26], [8.66, 0.68, 3.2], [9.17, 1.71, 9.68], [4.69, 1.65, 9.03], [1.53, 4.8, 7.68], [2.88, 5.1, 5.2], [7.37, 2.56, 7.8], [8.17, 7.76, 4.28], [8.13, 7.55, 10.21], [2.71, 2.18, 6.95], [0.41, 2.93, 4.4], [1.35, 4.3, 1.75], [0.37, 0.71, 1.9], [5.92, 0.68, 3.97], [8.2, 3.34, 4.92], [8.47, 5.02, 7.5], [5.44, 6.48, 10.51], [10.75, 10.33, 6.91], [0.21, 6.53, 0.34], [4.8, 9.44, 10.25], [3.0, 2.53, 3.5], [7.27, 3.95, 10.23], [2.74, 8.3, 0.81], [5.43, 8.47, 5.99], [4.96, 4.55, 7.96], [10.5, 6.19, 5.58], [1.56, 1.9, 10.25], [6.37, 5.52, 4.93], [6.51, 1.17, 0.76], [4.18, 8.77, 3.33], [8.98, 3.27, 1.82], [4.58, 10.64, 6.83], [8.28, 8.24, 7.07], [2.43, 0.13, 4.51], [5.14, 3.02, 5.75], [10.21, 4.38, 9.92], [1.23, 6.96, 3.23], [2.45, 8.24, 5.69], [9.44, 8.38, 2.1], [10.18, 9.72, 9.97], [4.35, 3.64, 0.38], [2.36, 9.87, 8.55], [2.56, 5.4, 10.27], [6.38, 9.15, 1.63], [5.69, 3.64, 2.79], [7.12, 10.19, 8.84], [7.01, 5.98, 1.85], [9.58, 5.4, 3.17], [3.2, 7.27, 8.21], [0.23, 7.26, 8.19]], "Sn": [[8.73, 3.59, 8.88], [4.31, 9.38, 1.47], [10.11, 7.27, 3.78], [0.82, 5.69, 9.34]], "Zn": [[6.82, 7.32, 5.5], [7.73, 1.41, 4.81], [7.0, 0.09, 2.36], [8.3, 0.83, 8.07], [5.1, 5.27, 1.37], [2.18, 0.92, 2.61], [0.51, 9.29, 8.4], [5.79, 0.33, 9.9], [1.94, 4.18, 3.61], [7.48, 7.77, 2.46], [2.39, 3.44, 0.31], [7.35, 5.83, 10.69], [4.85, 2.33, 4.0], [9.37, 6.68, 7.14], [8.0, 2.31, 0.54], [10.1, 2.11, 2.94], [1.23, 9.81, 5.54], [9.22, 9.58, 5.88], [3.76, 8.78, 7.15], [9.92, 8.12, 0.29], [5.41, 3.44, 9.51], [4.63, 5.08, 4.21], [4.93, 2.16, 1.44], [3.07, 8.5, 9.72], [6.35, 8.27, 10.46], [4.84, 1.72, 7.07], [2.96, 7.43, 3.94], [8.62, 8.92, 8.89], [10.26, 4.73, 1.33], [3.31, 4.06, 6.91], [1.94, 1.92, 5.21], [10.04, 10.12, 2.78], [9.99, 4.34, 4.95], [4.22, 5.92, 9.14], [6.46, 9.76, 7.02], [10.76, 0.8, 10.66]]}}, "density": {"method": "The volume that VASP's r²SCAN+rVV10 gave after the learned potential's quench.", "known_error": "It was 4% from the measured density (root mean square) in 45 oxide glasses and dense films.", "g_per_cm3": 5.78}, "thermal_conductivity": {"method": "Calculated by the harmonic theory of Allen and Feldman, in r²SCAN+rVV10 without spin, by our plane-wave PAW DFT code. That relaxed the cell's atoms again at its volume, to 0.003 eV/Å, and found its force constants by perturbation theory, at 500 eV and Γ. They were interpolated to 4×4×4 wavevectors, with the long-ranged forces of the Born charges. A mode's diffusivity sums its couplings to the others by the heat flux, and we gave that sum's delta function a Gaussian's standard deviation of 0.93 meV, which is four spacings of the lower half of the modes. The modes have Bose–Einstein statistics, and the structure is frozen at every temperature. Anharmonicity, the long free paths of sound waves, any electrons' heat and a film's interfaces are left out.", "known_error": "It usually reads low, and it failed its check on films. For about 55 bulk oxide glasses at room temperature, it gave a median 0.8 of the measured value, and 0.65 to 1.1 for eight in ten. About a quarter of those were measured as diffusivities, which we multiplied by our own heat capacities. For 19 oxide and nitride films the median was 0.8 too, but that range was 0.5 to 1.6, and it predicted the changes between one laboratory's films no better than assuming none. In–Zn and In–Ga–Zn oxides read 0.45 to 0.75, and no oxide of Hf or Zr could be checked. Other temperatures are nearly unchecked, and the cold values can be much lower still, as Si₃N₄'s was at 100 K.", "cautions": ["Some of these results are doubtful; see the notes after them."], "at_300_k_w_per_m_k": 0.773, "along_x_y_and_z_at_300_k_w_per_m_k": [0.748, 0.79, 0.781], "by_temperature_w_per_m_k": {"100 K": 0.471, "150 K": 0.596, "200 K": 0.679, "250 K": 0.735, "300 K": 0.773, "400 K": 0.819, "500 K": 0.843, "600 K": 0.857}, "notes_on_the_results": {"cautions": ["In this cell, the Bragg reflections are near or over our limit for a glass, so there may be some crystalline order."]}}, "dielectric_response": {"method": "Perturbation theory in r²SCAN+rVV10 by our DFT code, on a shifted 2×2×2 mesh, with the ions' part from the harmonic modes at Γ. One soft mode can dominate that part in a cell.", "known_error": "These weren't themselves checked against measurements. In 356 oxide cells both constants were a median 2% above those of a method in VASP, whose static constant erred by about 25% against measured oxides. That one was 1.6 to 1.8 times too high for five of nine films with much La or Zr, and only 0.4 to 0.6 of the four highest measured constants, those of Nb₂O₅, SrTa₂O₆, LaLuO₃ and a bismuth borate.", "electronic_dielectric_constant": 4.29, "static_dielectric_constant": 12.8, "mean_born_charges_e": {"In": 3.16, "O": -2.07, "Sn": 3.71, "Zn": 2.11}}, "notes_on_the_results": {"remarks": ["2 of the 6 melts showed Bragg peaks at first, and ended amorphous only when cooled again, faster."]}, "run_times": ["r²SCAN+rVV10 relaxation, perturbation theory with a field and Allen–Feldman sums in our DFT code (99 atoms): 649 s on 16 vCPUs (AMD EPYC)."]}